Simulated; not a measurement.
{"series": "The ions of Ru(allyl)ₙ(CO), in the gas", "what_changes": "the number of allyl ligands, n", "about": "These values are gathered from the members' own records, and the series may have further members that aren't given here. A pair of members is compared in the methods that have both. The methods disagree on it if two put it in opposite orders, each by more than any stated margin, and it's otherwise too close to tell if one is within that margin. Signs are counted likewise. A percentage is null where the mean size is within the margin. Agreement between methods doesn't show that they're right.", "quantities": [{"quantity": "the vertical ionisation energy, in eV", "methods_and_checks": ["Single points in PySCF, in a triple-zeta basis with diffuse functions (quadruple zeta for CCSD(T)), on ωB97X-D3(BJ) structures, with a shared spin–orbit shift and, unless the value is vertical, zero-point energy. A member may never have been made. The check that follows covers only the members that are marked as within it. On 24 measured vertical ionisation energies of transition metals' compounds (d⁰ and d¹⁰ halides and oxides, metallocenes and two carbonyls), ωB97M-V is off by a mean of 0.22 eV (2.3%), which passes the limit of 5% that was set beforehand, as do its trends."], "members": [{"member": "Ru(CO)", "ωB97M-V": 7.68, "PBE0-D3(BJ)": 7.75, "r²SCAN-D4": 7.87, "B2GP-PLYP-D3(BJ)": 7.85, "CCSD(T)": 7.7}, {"member": "Ru(allyl)(CO)", "ωB97M-V": 7.55, "PBE0-D3(BJ)": 7.58, "r²SCAN-D4": 7.68, "B2GP-PLYP-D3(BJ)": 7.76, "CCSD(T)": 7.64}, {"member": "Ru(allyl)2(CO)", "ωB97M-V": 7.81, "PBE0-D3(BJ)": 7.69, "r²SCAN-D4": 7.6, "B2GP-PLYP-D3(BJ)": 7.89}], "agreement": {"margin": 0.05, "all methods": {"on_each_member's_sign": {"agree": 3, "disagree": 0}, "on_each_pair's_order": {"agree": 1, "disagree": 2}}, "PBE0-D3(BJ) against ωB97M-V": {"on_each_member's_sign": {"agree": 3, "disagree": 0}, "on_each_pair's_order": {"agree": 2, "disagree": 1}, "mean_difference": -0.00667, "mean_absolute_difference_as_percent_of_the_mean_size": 1.0, "mean_absolute_difference_in_changes_between_members_as_percent_of_their_mean_size": 73.1}, "r²SCAN-D4 against ωB97M-V": {"on_each_member's_sign": {"agree": 3, "disagree": 0}, "on_each_pair's_order": {"agree": 1, "disagree": 2}, "mean_difference": 0.0367, "mean_absolute_difference_as_percent_of_the_mean_size": 2.3, "mean_absolute_difference_in_changes_between_members_as_percent_of_their_mean_size": 153.8}, "B2GP-PLYP-D3(BJ) against ωB97M-V": {"on_each_member's_sign": {"agree": 3, "disagree": 0}, "on_each_pair's_order": {"agree": 2, "disagree": 0, "too_close_to_tell": 1}, "mean_difference": 0.153, "mean_absolute_difference_as_percent_of_the_mean_size": 2.0, "mean_absolute_difference_in_changes_between_members_as_percent_of_their_mean_size": 50.0}, "CCSD(T) against ωB97M-V": {"on_each_member's_sign": {"agree": 2, "disagree": 0}, "on_each_pair's_order": {"agree": 1, "disagree": 0}, "mean_difference": 0.055, "mean_absolute_difference_as_percent_of_the_mean_size": 0.7, "mean_absolute_difference_in_changes_between_members_as_percent_of_their_mean_size": 53.8}}}, {"quantity": "the adiabatic ionisation energy, in eV", "methods_and_checks": ["Single points in PySCF, in a triple-zeta basis with diffuse functions (quadruple zeta for CCSD(T)), on ωB97X-D3(BJ) structures, with a shared spin–orbit shift and, unless the value is vertical, zero-point energy. A member may never have been made. Each ion has the lowest form that any start reached. Other isomers weren't searched for, and may lie lower. The check that follows covers only the members that are marked as within it. On 23 measured adiabatic ionisation energies of transition metals' compounds (small oxides, carbonyls, Cp compounds and three monofluorides), ωB97M-V is off by a mean of 0.22 eV (2.9%), which passes the limit of 5% that was set beforehand, as do its trends."], "members": [{"member": "Ru(CO)", "ωB97M-V": 7.4, "PBE0-D3(BJ)": 7.59, "r²SCAN-D4": 7.8, "B2GP-PLYP-D3(BJ)": 7.68, "CCSD(T)": 7.53}, {"member": "Ru(allyl)(CO)", "ωB97M-V": 6.96, "PBE0-D3(BJ)": 7.02, "r²SCAN-D4": 7.01, "B2GP-PLYP-D3(BJ)": 6.96, "CCSD(T)": 6.92}, {"member": "Ru(allyl)2(CO)", "ωB97M-V": 6.76, "PBE0-D3(BJ)": 6.86, "r²SCAN-D4": 7.01, "B2GP-PLYP-D3(BJ)": 7.0}], "agreement": {"margin": 0.05, "all methods": {"on_each_member's_sign": {"agree": 3, "disagree": 0}, "on_each_pair's_order": {"agree": 2, "disagree": 0, "too_close_to_tell": 1}}, "PBE0-D3(BJ) against ωB97M-V": {"on_each_member's_sign": {"agree": 3, "disagree": 0}, "on_each_pair's_order": {"agree": 3, "disagree": 0}, "mean_difference": 0.117, "mean_absolute_difference_as_percent_of_the_mean_size": 1.7, "mean_absolute_difference_in_changes_between_members_as_percent_of_their_mean_size": 20.3}, "r²SCAN-D4 against ωB97M-V": {"on_each_member's_sign": {"agree": 3, "disagree": 0}, "on_each_pair's_order": {"agree": 2, "disagree": 0, "too_close_to_tell": 1}, "mean_difference": 0.233, "mean_absolute_difference_as_percent_of_the_mean_size": 3.3, "mean_absolute_difference_in_changes_between_members_as_percent_of_their_mean_size": 54.7}, "B2GP-PLYP-D3(BJ) against ωB97M-V": {"on_each_member's_sign": {"agree": 3, "disagree": 0}, "on_each_pair's_order": {"agree": 2, "disagree": 0, "too_close_to_tell": 1}, "mean_difference": 0.173, "mean_absolute_difference_as_percent_of_the_mean_size": 2.5, "mean_absolute_difference_in_changes_between_members_as_percent_of_their_mean_size": 43.7}, "CCSD(T) against ωB97M-V": {"on_each_member's_sign": {"agree": 2, "disagree": 0}, "on_each_pair's_order": {"agree": 1, "disagree": 0}, "mean_difference": 0.045, "mean_absolute_difference_as_percent_of_the_mean_size": 1.2, "mean_absolute_difference_in_changes_between_members_as_percent_of_their_mean_size": 38.6}}}, {"quantity": "the adiabatic electron affinity, in eV", "methods_and_checks": ["Single points in PySCF, in a triple-zeta basis with diffuse functions (quadruple zeta for CCSD(T)), on ωB97X-D3(BJ) structures, with a shared spin–orbit shift and, unless the value is vertical, zero-point energy. A member may never have been made. Each ion has the lowest form that any start reached. Other isomers weren't searched for, and may lie lower. The check that follows covers only the members that are marked as within it. On 36 measured adiabatic electron affinities of transition metals' compounds (mostly oxides and carbonyls, with only two halides), ωB97M-V is off by a mean of 0.20 eV (9.8%), which passes the limit of 12% that was set beforehand, as do its trends."], "members": [{"member": "Ru(CO)", "note": "ωB97M-V is 0.42 eV from CCSD(T) for this value, so the main value is unsure. In the reference determinant of CCSD(T), Ru(CO)⁻ is a mixture of spins (⟨S²⟩ is 1.14, against 0.75 for a pure doublet), which makes CCSD(T) and B2GP-PLYP-D3(BJ) less sure.", "ωB97M-V": 0.92, "PBE0-D3(BJ)": 1.03, "r²SCAN-D4": 1.2, "B2GP-PLYP-D3(BJ)": 1.07, "CCSD(T)": 1.33}, {"member": "Ru(allyl)(CO)", "note": "ωB97M-V is 0.44 eV from CCSD(T) for this value, so the main value is unsure. The triplet of Ru(allyl)(CO)⁻ lies too close to its singlet to be sure of its spin.", "ωB97M-V": 0.83, "PBE0-D3(BJ)": 0.94, "r²SCAN-D4": 1.08, "B2GP-PLYP-D3(BJ)": 1.42, "CCSD(T)": 1.27}, {"member": "Ru(allyl)2(CO)", "ωB97M-V": 0.8, "PBE0-D3(BJ)": 0.8, "r²SCAN-D4": 0.84, "B2GP-PLYP-D3(BJ)": 0.93}], "agreement": {"margin": 0.05, "all methods": {"on_each_member's_sign": {"agree": 3, "disagree": 0}, "on_each_pair's_order": {"agree": 1, "disagree": 1, "too_close_to_tell": 1}}, "PBE0-D3(BJ) against ωB97M-V": {"on_each_member's_sign": {"agree": 3, "disagree": 0}, "on_each_pair's_order": {"agree": 2, "disagree": 0, "too_close_to_tell": 1}, "mean_difference": 0.0733, "mean_absolute_difference_as_percent_of_the_mean_size": 8.6, "mean_absolute_difference_in_changes_between_members_as_percent_of_their_mean_size": 91.7}, "r²SCAN-D4 against ωB97M-V": {"on_each_member's_sign": {"agree": 3, "disagree": 0}, "on_each_pair's_order": {"agree": 2, "disagree": 0, "too_close_to_tell": 1}, "mean_difference": 0.19, "mean_absolute_difference_as_percent_of_the_mean_size": 22.4, "mean_absolute_difference_in_changes_between_members_as_percent_of_their_mean_size": 200.0}, "B2GP-PLYP-D3(BJ) against ωB97M-V": {"on_each_member's_sign": {"agree": 3, "disagree": 0}, "on_each_pair's_order": {"agree": 1, "disagree": 1, "too_close_to_tell": 1}, "mean_difference": 0.29, "mean_absolute_difference_as_percent_of_the_mean_size": 34.1, "mean_absolute_difference_in_changes_between_members_as_percent_of_their_mean_size": 383.3}, "CCSD(T) against ωB97M-V": {"on_each_member's_sign": {"agree": 2, "disagree": 0}, "on_each_pair's_order": {"agree": 1, "disagree": 0}, "mean_difference": 0.425, "mean_absolute_difference_as_percent_of_the_mean_size": 48.6, "mean_absolute_difference_in_changes_between_members_as_percent_of_their_mean_size": 33.3}}}, {"quantity": "the peak of the total cross section for ionisation by electrons, in Å²", "methods_and_checks": ["The binary-encounter-Bethe (BEB) model, on PySCF's Hartree–Fock orbitals with its threshold moved to DFT's ionisation energy, or on G₀W₀'s levels from ωB97X-D3(BJ). Both have core potentials beyond Ne. On 1 measured peak cross section of a transition metal's compound, BEB on Hartree–Fock's levels is off by 0.30 Å² (2.0%), but that is too few to judge."], "members": [{"member": "Ru(CO)", "BEB on Hartree–Fock's levels": 9.43, "BEB on G₀W₀'s levels": 11.1}, {"member": "Ru(allyl)(CO)", "BEB on Hartree–Fock's levels": 15.9, "BEB on G₀W₀'s levels": 18.8}, {"member": "Ru(allyl)2(CO)", "BEB on Hartree–Fock's levels": 22.1, "BEB on G₀W₀'s levels": 26.2}], "agreement": {"BEB on G₀W₀'s levels against BEB on Hartree–Fock's levels": {"on_each_member's_sign": {"agree": 3, "disagree": 0}, "on_each_pair's_order": {"agree": 3, "disagree": 0}, "mean_difference": 2.89, "mean_absolute_difference_as_percent_of_the_mean_size": 18.3, "mean_absolute_difference_in_changes_between_members_as_percent_of_their_mean_size": 19.2}}}, {"quantity": "the mean static electronic polarisability, in Å³", "methods_and_checks": ["ωB97M-V without its VV10 term, in PySCF, with all electrons in x2c-TZVPPall and diffuse functions. The polarisability is the electronic part alone, from the dipole in small static fields. The check that follows covers only the members that are marked as within it. On 16 measured polarisabilities (of hydrides, halides, three metallocenes and OsO4), ωB97M-V is off by a mean of 0.31 Å³ (3.6%), which passes the limit of 6% that was set beforehand, as do its trends."], "members": [{"member": "Ru(CO)", "ωB97M-V": 8.11}, {"member": "Ru(allyl)(CO)", "ωB97M-V": 13.2}, {"member": "Ru(allyl)2(CO)", "ωB97M-V": 18.1}]}]}